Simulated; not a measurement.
{"formula": "Mn2CrO5", "space_group": "P2/c", "property": "electric field gradients and quadrupole couplings", "method": {"name": "r²SCAN+U (U = 1.7 eV on Mn and 1 eV on Cr)", "program": "dft", "known_error": "In our tests on 74 crystals, none a known magnet or with a U, 83 quadrupole couplings lay typically 10% from the measured ones, but small ones can be far off, and in four salts with nearly degenerate d orbitals Fe's Mössbauer splittings were mostly 1.6 to 3 times too large."}, "notes": ["The gradients are for atoms at rest. Vzz is the tensor's principal value of largest size. A coupling is the size of eQVzz/h, for the isotope's tabulated quadrupole moment Q (Stone, IAEA, INDC(NDS)-0833, 2021). A site's number counts its element's sites in the structure's order.", "The gradients are those of the magnetic state, whose order, uneven filling of the orbitals or slight distortion can give a site a gradient or an asymmetry that the structure's symmetry forbids. Where it makes a site's atoms differ, the largest is given. An NQR line leaves out the hyperfine field of that order, which would split it.", "The remaining notes are on the crystal's structure and ground state.", "In our tests on oxides, the gap in r²SCAN with a U missed measured ones by 0.5 eV on average, and was about as often too wide as too narrow.", "r²SCAN+U can choose the wrong magnetic order, or give one to a crystal that really has none."], "caution": "Some of these results are doubtful; see the notes after them.", "values": {"sites": {"Mn1": {"Vzz_1e21_V_per_m2": 5.18, "asymmetry": 0.92, "Vzz_axis": "towards a neighbouring O", "isotope": "55Mn", "quadrupole_coupling_size_MHz": 41.4, "highest_NQR_line_MHz": 11.1}, "Mn2": {"Vzz_1e21_V_per_m2": -0.95, "asymmetry": 0.83, "Vzz_axis": "at 38° to its shortest bond (to O)", "isotope": "55Mn", "quadrupole_coupling_size_MHz": 7.59, "highest_NQR_line_MHz": 2.06}, "Cr": {"Vzz_1e21_V_per_m2": -2.39, "asymmetry": 0.63, "isotope": "53Cr", "quadrupole_coupling_size_MHz": 8.67, "highest_NQR_line_MHz": 4.62}, "O1": {"Vzz_1e21_V_per_m2": -3.73, "asymmetry": 0.46, "isotope": "17O", "quadrupole_coupling_size_MHz": 2.31, "highest_NQR_line_MHz": 0.666}, "O2": {"Vzz_1e21_V_per_m2": -4.54, "asymmetry": 0.26, "isotope": "17O", "quadrupole_coupling_size_MHz": 2.81, "highest_NQR_line_MHz": 0.832}, "O3": {"Vzz_1e21_V_per_m2": -7.88, "asymmetry": 0.55, "isotope": "17O", "quadrupole_coupling_size_MHz": 4.88, "highest_NQR_line_MHz": 1.39}, "O4": {"Vzz_1e21_V_per_m2": -9.22, "asymmetry": 0.84, "isotope": "17O", "quadrupole_coupling_size_MHz": 5.71, "highest_NQR_line_MHz": 1.55}, "O5": {"Vzz_1e21_V_per_m2": -9.99, "asymmetry": 0.42, "isotope": "17O", "quadrupole_coupling_size_MHz": 6.19, "highest_NQR_line_MHz": 1.8}, "O6": {"Vzz_1e21_V_per_m2": -4.72, "asymmetry": 0.66, "isotope": "17O", "quadrupole_coupling_size_MHz": 2.92, "highest_NQR_line_MHz": 0.819}}}, "structure": {"cell": {"a": 6.985, "b": 4.961, "c": 9.827, "beta": 110.12}, "sites": [["Mn", "4g", 0.1504, 0.2308, 0.3867], ["Mn", "4g", 0.3388, 0.2359, 0.1282], ["Cr", "4g", 0.2528, 0.2719, 0.7538], ["O", "2e", 0, 0.524, 0.25], ["O", "2f", 0.5, 0.9273, 0.25], ["O", "4g", 0.1159, 0.0597, 0.1576], ["O", "4g", 0.2214, 0.4372, 0.5688], ["O", "4g", 0.2883, 0.096, 0.9441], ["O", "4g", 0.3861, 0.3794, 0.328]], "relaxed_in": "r²SCAN+U (U = 1.7 eV on Mn and 1 eV on Cr)", "starting_structure": "a calculated one from the Open Quantum Materials Database"}, "ground_state": {"method": "r²SCAN+U", "program": "dft", "energy_above_hull_meV_per_atom": 42, "magnetic_order": "ferromagnetic"}, "notes_on_the_results": {"notes": ["By Löwdin's projections, Mn1's d orbitals hold 5.01 electrons, and dxy + dx²−y² − (dxz + dyz)/2 − dz² is +0.31, with z along the axis of Vzz; Mn2's d orbitals hold 4.97 electrons, and dxy + dx²−y² − (dxz + dyz)/2 − dz² is −0.04, with z along the axis of Vzz. These counts move charge from anions to cations, so they compare only between sites with like neighbours, and to about 0.03 electron. A positive imbalance makes Vzz more positive, but uneven p orbitals, which aren't counted, often outweigh it.", "Where the asymmetry is near 1, Vzz's sign and axis say little.", "The remaining notes are on the crystal's structure and ground state.", "The crystal's relaxation began in space group C2/c with 16 atoms in the primitive cell, and didn't keep that symmetry.", "The gap depends on the magnetic order: on the k-points of the final runs in r²SCAN+U, an order with opposed spins at +10.2 meV per Mn or Cr atom has a gap about 0.5 eV wider than the given order's.", "The electrons with a U may settle in several states, and this is the lowest that a search found in this cell."]}, "run_times": {"this_property": ["r²SCAN+U single point with electric field gradients (64 atoms, 144 k-points, spin-polarised): 15 min on 16 vCPUs (AMD EPYC).", "r²SCAN+U single point (64 atoms, 144 k-points, spin-polarised): 6.2 min on 32 vCPUs (AMD EPYC).", "Together these used 7.3 vCPU-hours."]}}